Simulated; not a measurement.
{"formula": "SrV(AsO4)2", "space_group": "C2/m", "property": "lattice thermal conductivity", "of": {"temperature_K": 300}, "method": {"name": "harmonic phonons by finite displacements in r²SCAN+U", "program": "Our DFT code for the forces and phonopy 4.13 for the interpolation, with our own scripts for the force constants and sums", "known_error": "In our tests of r²SCAN, 11 of 136 crystals with a measured structure had an imaginary mode, and in 7 crystals whose lowest mode was at 20i to 73i cm⁻¹, VASP's lay within 9 cm⁻¹ of it."}, "notes": ["Its magnetic state has less symmetry than its space group, as has any distortion that comes with it, which can split modes, and where it makes two kinds of one named point, the softer is listed.", "Wavevectors q are in the reciprocal axes of the conventional cell.", "The remaining notes are on the crystal's structure and ground state.", "r²SCAN+U can choose the wrong magnetic order, or give one to a crystal that really has none.", "A U can give moments to a compound with one d electron that really has none, as it does the metal SrVO₃, and VO₂, whose ions really pair."], "caution": "Some of these results are doubtful; see the notes after them.", "structure": {"cell": {"a": 8.063, "b": 5.452, "c": 7.413, "beta": 94.12}, "sites": [["Sr", "2a", 0, 0, 0], ["V", "2c", 0, 0, 0.5], ["As", "4i", 0.3719, 0, 0.713], ["O", "4i", 0.2291, 0, 0.5327], ["O", "4i", 0.3031, 0, 0.9177], ["O", "8j", -0.0104, 0.2435, 0.6944]], "relaxed_in": "r²SCAN+U (U = 1 eV on V)", "starting_structure": "a calculated one from the Open Quantum Materials Database"}, "values": {"conductivity_W_per_m_K": null}, "ground_state": {"method": "r²SCAN+U", "program": "our DFT code", "energy_above_hull_meV_per_atom": 30, "magnetic_order": "antiferromagnetic"}, "notes_on_the_results": {"notes": ["No conductivity was calculated, since the Boltzmann equation needs every phonon to be real.", "There are imaginary modes at 3 of the 8 wavevectors that were calculated. The lowest calculated mode is 54i cm⁻¹ at q = (0, 0, 1/2). It has 57% of its kinetic energy on Sr and 43% on O, and moves the atoms mostly along b. So the crystal would distort at 0 K, unless zero-point motion prevents it. Heat can make such a structure stable, which harmonic phonons can't show."]}, "run_times": {"this_property": ["Our DFT code, r²SCAN+U single point, 178 runs (spin-polarised): from 23 s (24 atoms, 96 k-points) to 69 s (48 atoms, 48 k-points) on 16 vCPUs (AMD EPYC), summing to 2.4 h.", "Our DFT code, PBEsol+U single point, 3 runs (24 atoms, spin-polarised): from 10 s (45 k-points) to 22 s (112 k-points) on 16 vCPUs (AMD EPYC), summing to 43 s.", "Our DFT code, PBEsol+U single point, 2 runs (24 atoms, 16 k-points, spin-polarised, light settings): 14 to 15 s each on 4 vCPUs (AMD EPYC).", "Our DFT code, PBEsol+U search for the lowest filling of the orbitals, 2 runs (24 atoms, 12 k-points, spin-polarised, light settings): 10 to 64 s each on 4 vCPUs (AMD EPYC).", "Our DFT code, PBEsol+U relaxation (24 atoms, 45 k-points, spin-polarised, 9 steps): 25 s on 16 vCPUs (AMD EPYC).", "Our DFT code, PBEsol+U single point with band energies, 3 runs (24 atoms, 112 k-points, spin-polarised): from 23 s (bands at 15 k-points) to 30 s (bands at 147 k-points) on 16 vCPUs (AMD EPYC), summing to 78 s.", "Our DFT code, PBEsol+U DFPT permittivity and Born charges with their ground state (24 atoms, 54 k-points, further k-points of its own for the field's response, spin-polarised): 72 s on 16 vCPUs (AMD EPYC).", "phonopy, phonon spectrum and thermal properties from given force constants (12 atoms): 14 s on 4 vCPUs (Intel Xeon).", "phonopy, phonon density of states from given force constants (12 atoms): 6 s on 4 vCPUs (Intel Xeon).", "Together these used 40 vCPU-hours."]}}